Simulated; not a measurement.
{"formula": "Mg2Rh6N", "space_group": "Fm-3m", "property": "plasma frequency and Fermi velocity", "method": {"name": "r²SCAN", "program": "The DFT code and BoltzTraP2 26.3.1", "known_error": "In our tests on 28 metals, its plasma frequencies missed the measured ones by 13% in the median and were mostly too high, most of all in the magnets Fe and FeSn, at 1.7 and 2.6 times the measured."}, "notes": ["BoltzTraP2 interpolated the bands from 413 irreducible k-points. The sums over the Fermi surface are at 300 K, without spin–orbit coupling. The plasma frequency is Drude's, unscreened. All electrons are taken to have one mean free path λ, which isn't calculated. Correlations that make electrons heavier are left out."], "values": {"plasma_frequency_eV": 4.7, "rms_fermi_velocity_1e5_m_per_s": 4.08, "resistivity_times_mean_free_path_1e-16_ohm_m2": 9.5}, "structure": {"cell": {"a": 7.855}, "sites": [["Mg", "8c", 0.25, 0.25, 0.25], ["Rh", "24e", 0.2568, 0, 0], ["N", "4a", 0, 0, 0]], "relaxed_in": "r²SCAN", "starting_structure": "a calculated one from the Alexandria database"}, "ground_state": {"method": "r²SCAN", "program": "dft", "energy_above_hull_meV_per_atom": 56, "magnetic_order": "none"}, "notes_on_the_results": {"notes": ["On their own k-mesh, these sums have 0.68 states per eV and atom at the Fermi level."]}, "run_times": {"this_property": ["r²SCAN single point with band energies, 3 runs (9 atoms, 7×7×7 k-mesh): from 9 s (bands at 35 k-points) to 16 s (bands at 165 k-points) on 4 vCPUs (AMD EPYC), summing to 37 s.", "r²SCAN single point with band energies, 4 runs (9 atoms, 7×7×7 k-mesh): from 10 s (bands at 413 k-points) to 13 s (bands at 320 k-points) on 16 vCPUs (AMD EPYC), summing to 45 s.", "BoltzTraP2, band interpolation and Boltzmann transport, 4 runs (9 atoms, 9 bands): from 6 s (35 irreducible k-points) to 8 s (413 irreducible k-points) on 4 vCPUs (AMD EPYC), summing to 27 s.", "Together these used 16 vCPU-minutes."]}}